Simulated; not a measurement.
{"formula": "Ba4Ru3O10", "space_group": "Cmce", "property": "relaxed structure and ground state", "method": {"name": "rev-vdW-DF2", "program": "VASP 6.6.1", "in_general": "The crystal is relaxed with density functional theory in VASP, a plane-wave PAW code, using rev-vdW-DF2, a nonlocal van der Waals functional, with spin. DFT starts from a learned potential's guess (PET-MAD or PET-OMat) where that lies near the starting structure, and from the starting structure too where the guess goes far. A few collinear magnetic orders are tried wherever a moment survives, and the relaxation keeps the starting symmetry unless such an order lowers it. All this is at 0 K, for perfectly ordered crystals, without zero-point energy, spin–orbit coupling or a Hubbard U. VASP gives the energies, forces and stresses, and our own optimiser moves the atoms and the cell, with the stress corrected for the finite cutoff.", "caveats": ["The ground state's runs didn't search the filling of the open d or f shell, so a state of lower energy, perhaps with a gap, may have been missed."]}, "structure": {"cell": {"a": 5.757, "b": 13.27, "c": 13.058}, "sites": [["Ba", "8f", 0, 0.0357, 0.3617], ["Ba", "8f", 0, 0.2385, 0.111], ["Ru", "4a", 0, 0, 0], ["Ru", "8f", 0, 0.1244, 0.85], ["O", "8e", 0.25, 0.3764, 0.25], ["O", "8f", 0, 0.0348, 0.1532], ["O", "8f", 0, 0.2297, 0.3537], ["O", "16g", 0.2302, 0.1111, 0.9653]], "relaxed_in": "rev-vdW-DF2", "starting_structure": "a calculated one from the Materials Project", "before_relaxation": {"space_group": "Cmce", "cell": {"a": 5.823, "b": 13.325, "c": 13.107}, "sites": [["Ba", "8f", 0, 0.0352, 0.3616], ["Ba", "8f", 0, 0.2403, 0.1118], ["Ru", "4a", 0, 0, 0], ["Ru", "8f", 0, 0.1233, 0.8515], ["O", "8e", 0.25, 0.3796, 0.25], ["O", "8f", 0, 0.034, 0.1518], ["O", "8f", 0, 0.2334, 0.353], ["O", "16g", 0.2308, 0.1099, 0.9651]]}}, "values": {"volume_Å3_per_atom": 14.67, "density_g_per_cm3": 6.74, "formation_energy_eV_per_atom": -2.115, "band_gap_eV": 0.07, "least_direct_gap_eV": 0.12, "magnetic_order": "antiferromagnetic", "net_spin_moment_μB_per_formula_unit": 0.0, "largest_atomic_spin_moment_μB": 0.72}, "notes_on_the_results": {"notes": ["Relaxed Ba₄Ru₃O₁₀: space group Cmce, 34 atoms in the primitive cell, 14.67 Å³ per atom, 6.74 g/cm³", "Neighbours: Ba1 has 10 O at 2.58 to 2.94 Å. Ba2 has 10 O at 2.72 to 3.17 Å [1 more O at 3.39 Å]. Ru1 has 6 O (4 at 2.03 and 2 at 2.05 Å) and 2 Ru at 2.56 Å [RuO₆ octahedron, angles 81 to 99°]. Ru2 has 6 O (3 at 1.94, 2 at 2.01 and 1 at 2.11 Å) and 1 Ru at 2.56 Å [RuO₆ octahedron, angles 82 to 96°]. O1 has 2 Ru at 1.94 Å (179° apart) and 4 Ba (2 at 2.94 and 2 at 2.95 Å). O2 and O4 have 2 Ru at 2.01 to 2.11 Å (76 to 79° apart) and 4 Ba at 2.72 to 2.92 Å. O3 has 1 Ru at 1.94 Å and 4 Ba (1 at 2.58, 2 at 2.92 and 1 at 3.17 Å). The shortest Ba–Ru distance is 3.43 Å and Ba–Ba 3.73 Å.", "Formation energy: −2.115 eV per atom, from bcc Ba (space group Im-3m), hcp Ru (space group P6_3/mmc) and O₂ molecules.", "Magnetism: antiferromagnetic, with no net moment. Spins are opposed in all of the Ru2–Ru2 pairs at 3.89 Å and in all at 5.12 Å. The spins form alternating (001) layers, 2.6 to 3.9 Å apart. The pairs that O bridges at over 140° are Ru–O–Ru at 3.89 Å (179°), all opposed. The moments within atomic spheres, whose radii are about 0.4 of each atom's shortest bond and so grow with it, are Ru2 ±0.72, O2 ±0.04, O3 ±0.12, O4 ±0.05 μB.", "This is the lowest state found from eight collinear starts. On the structure relaxed from parallel spins, rougher runs with fewer k-points give the states these energies in meV per magnetic atom, by the share of Ru2–Ru2 pairs that are opposed: this order (all at 3.87 Å, all at 5.11 Å and all at 5.91 Å), −10.6; parallel (0.5 μB on Ru), 0; none at 3.87 Å, none at 5.11 Å and all at 5.91 Å (0.5 μB on Ru), +2.1; none at 3.87 Å, all at 5.11 Å and all at 5.91 Å (0.5 μB on Ru), +5.8. With each relaxed and with the full k-points, this state lies 18.7 meV per magnetic atom below parallel spins. The list leaves out further states, from +11.9 up. The atoms that count as magnetic here are 2/3 of the Ru.", "Band gap (rev-vdW-DF2): 0.07 eV, indirect, from a point near k = (0.33, 0.92, 0) to the zone-boundary point k = (0.5, 0.5, 0). At their nearest, the two edges' k-points lie 0.27 Å⁻¹ apart. The least direct gap is 0.12 eV, at a point near k = (0.4, 1, 0). Here k is in the reciprocal axes of the conventional cell."]}, "run_times": {"this_calculation": ["The learned potential PET-MAD, first guess at the structure, which DFT may not use (34 atoms): 12 s on 4 vCPUs (AMD EPYC).", "VASP, rev-vdW-DF2 single point, 11 runs: from 2.4 min (34 atoms, 24 k-points, light settings) to 26 min (68 atoms, 12 k-points, spin-polarised, light settings) on 32 vCPUs, summing to 97 min.", "The learned potential PET-OMat, finite-difference Hessian to precondition DFT's relaxation, 2 runs (34 atoms): 14 to 16 s each on 4 vCPUs (AMD EPYC).", "VASP, rev-vdW-DF2 relaxation, 2 runs (34 atoms, 48 k-points, spin-polarised): 27 min (4 steps) and 56 min (5 steps) on 32 vCPUs.", "VASP, rev-vdW-DF2 single point with band energies (34 atoms, 120 k-points, bands at 128 k-points, spin-polarised): 49 min on 32 vCPUs (AMD EPYC).", "Together these used 122 vCPU-hours."]}}